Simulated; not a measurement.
{"formula": "YSc2NiCu2Al3", "space_group": "Amm2", "property": "relaxed structure and formation energy", "method": {"name": "r²SCAN", "program": "dft", "known_error": "On alloys and other crystals with few anions or none in our tests, it missed measured formation enthalpies by 0.05 eV per atom and volumes by 1.5% on average. Its competing phases and elements may have used any of our builds. Put on one zero, their energies agreed within 0.13 meV per atom in nine of ten, but about one magnetic run in fifty ended in another state."}, "notes": ["DFT took every step of the relaxation. No distortion of lower symmetry was looked for, except any that an order of spins or orbitals brings, so the crystal may be unstable against one.", "The hull is built from a list of measured and predicted phases of these elements, in the same method. Most of those were relaxed by a learned potential and then loosely by DFT, which in a few left the potential's cell as it was.", "In our tests the cohesive energies of 22 transition metals missed by 0.4 eV per atom on average, and a compound carries its elements' errors in proportion.", "The states at the Fermi level are averaged over about 0.1 eV.", "A label such as Al1 counts that element's sites, in the structure's order.", "Our list of phases has no other structure of this formula, so none was compared."], "structure": {"cell": {"a": 3.94, "b": 11.667, "c": 6.726}, "sites": [["Y", "2a", 0, 0, 0], ["Sc", "4d", 0, 0.2036, 0.3854], ["Ni", "2a", 0, 0, 0.576], ["Cu", "4e", 0.5, 0.1723, 0.0892], ["Al", "2b", 0.5, 0, 0.3539], ["Al", "4e", 0.5, 0.1193, 0.7013]], "relaxed_in": "r²SCAN", "before_relaxation": {"source": "a calculated one from the Open Quantum Materials Database", "space_group": "Amm2", "cell": {"a": 3.846, "b": 11.861, "c": 6.848}, "sites": [["Y", "2a", 0, 0, 0], ["Sc", "4d", 0, 0.2043, 0.3838], ["Ni", "2a", 0, 0, 0.5782], ["Cu", "4e", 0.5, 0.1723, 0.0889], ["Al", "2b", 0.5, 0, 0.3519], ["Al", "4e", 0.5, 0.1212, 0.7024]]}}, "values": {"formation_energy_eV_per_atom": -0.527, "energy_above_hull_meV_per_atom": 18, "cohesive_energy_eV_per_atom": 4.46, "band_gap_eV": 0.0, "states_at_fermi_level_per_eV_per_atom": 0.7, "unenhanced_sommerfeld_coefficient_mJ_per_K2_per_mol_of_atoms": 1.66, "density_g_per_cm3": 4.79, "volume_Å3_per_atom": 17.18, "magnetic_order": "none", "dimensions_of_bonding": 3, "is_polar": true, "nearest_neighbours_Å": {"Ni–Al": 2.47, "Cu–Al": 2.55, "Sc–Ni": 2.7, "Y–Ni": 2.85}, "neighbours": {"Y": "1 Ni at 2.85 Å, 4 Cu at 2.88 Å, 6 Al (2 at 3.09 and 4 at 3.14 Å) and 4 Sc (2 at 3.52 and 2 at 3.54 Å)", "Sc": "1 Ni at 2.70 Å, 4 Cu (2 at 2.80 and 2 at 2.83 Å), 6 Al (2 at 3.06, 2 at 3.09 and 2 at 3.11 Å), 2 Y at 3.52 and 3.54 Å and 2 Sc at 3.53 Å", "Ni": "6 Al (2 at 2.47 and 4 at 2.56 Å), 2 Sc at 2.70 Å and 1 Y at 2.85 Å", "Cu": "3 Al (1 at 2.55, 1 at 2.68 and 1 at 2.69 Å), 4 Sc (2 at 2.80 and 2 at 2.83 Å) and 2 Y at 2.88 Å", "Al1": "2 Ni at 2.47 Å, 2 Cu at 2.69 Å, 2 Al at 2.72 Å, 2 Y at 3.09 Å and 4 Sc at 3.09 Å", "Al2": "2 Cu at 2.55 and 2.68 Å, 2 Ni at 2.56 Å, 2 Al at 2.72 and 2.78 Å, 4 Sc (2 at 3.06 and 2 at 3.11 Å) and 2 Y at 3.14 Å"}, "shortest_distances_of_other_pairs_Å": {"Cu–Cu": 3.82, "Y–Y": 3.94, "Ni–Ni": 3.94}, "lowest_mixture_of_other_formulas": [{"formula": "Sc3NiCu2Al3", "space_group": "P-62m", "share_of_atoms": 0.5, "formation_energy_eV_per_atom": -0.553, "structure_is_from": "OQMD"}, {"formula": "YCuAl", "space_group": "P-62m", "share_of_atoms": 0.333, "formation_energy_eV_per_atom": -0.483, "structure_is_from": "the Materials Project"}, {"formula": "ScNiAl", "space_group": "Pnma", "share_of_atoms": 0.167, "formation_energy_eV_per_atom": -0.648, "structure_is_from": "our own calculations"}], "energy_above_that_mixture_meV_per_atom": 18}, "notes_on_the_results": {"notes": ["The formation energy is relative to hcp Y (ferromagnetic in r²SCAN, unlike the real metal; the moments lower that metal by about 40 meV per Y atom), hcp Sc (ferromagnetic in r²SCAN, unlike the real metal; the moments lower that metal by about 40 meV per Sc atom), ferromagnetic fcc Ni, fcc Cu and fcc Al.", "No lower state came from starting with parallel or opposed spins."]}, "run_times": {"relaxation_and_ground_state": ["The learned potential PET-OMat, first guess at the structure, which DFT may not use (9 atoms): 13 s on 4 vCPUs (Intel Xeon).", "r²SCAN single point, 16 runs (9 atoms): from 12 s (224 k-points, light settings) to 55 s (540 k-points) on 4 vCPUs, summing to 8.0 min.", "r²SCAN single point, 10 runs (spin-polarised, light settings): from 12 s (9 atoms, 224 k-points) to 32 s (18 atoms, 162 k-points) on 16 vCPUs, summing to 3.5 min.", "r²SCAN relaxation, 3 runs (9 atoms): from 14 s (240 k-points, 6 steps) to 27 s (540 k-points, 5 steps) on 16 vCPUs (AMD EPYC), summing to 63 s.", "r²SCAN relaxation (9 atoms, 96 k-points, 8 steps): 46 s on 4 vCPUs (Intel Xeon).", "r²SCAN single point with band energies (9 atoms, 300 k-points, bands at 247 k-points): 17 s on 16 vCPUs (AMD EPYC).", "Together these used 1.9 vCPU-hours."]}}